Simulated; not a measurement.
{"material": "amorphous SiO₂/largely crystalline HfO₂ with an oxide layer of 75% In and 25% V", "family": "dipole layers between amorphous silica and largely crystalline hafnia", "design": {"dopant": "In", "codopant": "V", "share": 25}, "added_cations_1e14_per_cm2": {"In": 5.44, "V": 1.81}, "method": "Learned potentials made this structure. NEP89 quenched the two films, and PET-MAD relaxed them, and then, with every mass set to 25 u, melted the middle of the stack at 5000 K, held it at 3200 K for 4.5 ps, cooled it to 1400 K in 9 ps and then to 100 K, and relaxed it. r²SCAN at 500 eV (PAW, Γ point, dipole correction) then relaxed it for up to 12 steps, towards 0.12 eV/Å. Atoms tagged 0 stayed where the potentials put them, and those tagged 2 moved as one body. The undoped stacks' and crystalline oxides' values were calculated beforehand in the DFT code, with the same PAW files. A threshold shift is the vacuum step of a blank, which is the same stack with a layer of HfO₂, less this stack's.", "check_against_measurements": "This method missed its check: for six elements, differences between mean shifts were 0.32 V off, where 0.25 was allowed and predicting no change gives 0.44. That supports a large change's direction, and not its size. The other quantities are unchecked. No measured shift was compared for In. No measured shift was compared for V.", "limits": "There is no silicon channel, gate metal or fixed charge, and the layer was put at the interface by hand. The potentials have no explicit long-range electrostatics. PET-MAD's energies favour large dipoles more than r²SCAN's do, so it probably exaggerates differences between layers. The slab's free faces can set its gap. The melt's height is fixed by an assumed volume for each oxide, which the added thickness mostly repeats.", "note": "This is one small glass. Its step scatters from glass to glass by 0.6 to 1.2 V, depending on the layer, so only the mean of many is a prediction. A state's shares are as the DFT code divides it among the atoms, and another division would give other shares.", "zero_of_the_shifts": "The blank only adds HfO₂ to HfO₂, which should shift nothing, yet its vacuum step lies 0.26 ± 0.05 V from that of the stack with no layer, for an unknown cause. So the zero of these shifts is unsure by about that much, and those from the blank were mostly more negative than the measured ones. This layer's mean shift is negative from the blank and positive from the stack with no layer, so the calculation doesn't show which way it moves a threshold.", "threshold_shift_of_all_cells_V": {"mean": -0.093, "standard_error": 0.066, "cells": 123, "mean_from_the_stack_with_no_layer": 0.174}, "r2SCAN": {"vacuum_step_hafnia_less_silica_eV": -1.145, "slab_gap_eV": 2.33, "highest_filled_state_shares": {"O": 0.95, "Si": 0.0, "Hf": 0.03, "In": 0.02, "V": 0.0}, "lowest_empty_state_shares": {"O": 0.29, "Si": 0.0, "Hf": 0.03, "In": 0.02, "V": 0.67}, "threshold_shift_V": -0.4, "largest_force_left_eV_per_angstrom": 0.12, "dopants": {"In": {"effective_coordination_number": 4.95, "oxygen_bond_angstrom": 2.155, "share_of_its_oxygens_on_Si": 0.39, "share_of_its_oxygens_on_Hf": 0.57}, "V": {"effective_coordination_number": 3.69, "oxygen_bond_angstrom": 1.74, "share_of_its_oxygens_on_Si": 0.25, "share_of_its_oxygens_on_Hf": 0.5}}, "Si_O_Si_bridges": 42, "oxygens_on_one_Si": 12, "O_O_bonds": 0}, "structure_from_the_learned_potentials": {"cell_angstrom": [10.5, 10.5, 29.0], "elements": "O Si Si Si O O O Si O O O O O O O Si O O Si Si O O Si O O Si O O Si O Si O Si O Si O O O Si O O O O O Si Si O O O Si O O O O Si O O Si O O O O O Si O Si O Si Si Si O O O O O Hf O Hf O O Hf Hf Hf Hf Hf O O O Hf O O O O Hf O Hf O O O O O O O O O O O O O Hf O Hf Hf O Hf Hf O O O O Hf Hf O O O Hf O O Hf O Hf Hf Hf O O O Hf O O O O Hf O O O O O O In O V In O O O O O In In V In In O O O O", "tags": "1110101001101010110001001000111010000111111011110110101010000101001110101111211111112121212222212212122212221221222111112111222111222211221221211111111111111111111111", "positions_angstrom": [[9.772, 8.851, 10.358], [6.302, 10.115, 10.006], [2.057, 7.796, 11.821], [6.634, 8.382, 7.365], [7.317, 4.164, 13.892], [3.826, 2.789, 8.68], [7.641, 10.296, 10.875], [9.465, 2.589, 8.133], [0.504, 2.255, 7.669], [8.778, 6.855, 13.536], [0.616, 6.62, 16.078], [0.215, 10.23, 7.627], [5.125, 9.585, 11.03], [9.564, 5.928, 5.946], [5.801, 1.099, 9.547], [0.152, 10.073, 5.991], [0.971, 3.039, 11.4], [5.068, 3.509, 10.655], [8.408, 1.641, 5.696], [4.251, 2.934, 7.141], [5.741, 6.997, 7.367], [4.022, 0.355, 13.28], [5.97, 5.375, 7.288], [7.142, 5.053, 6.224], [6.275, 5.874, 11.247], [5.689, 0.572, 5.958], [8.088, 7.968, 6.822], [10.138, 7.206, 8.256], [0.205, 1.894, 10.667], [3.232, 6.864, 12.518], [6.342, 4.494, 10.412], [8.391, 1.663, 7.331], [4.586, 2.136, 9.948], [6.766, 9.087, 8.808], [2.854, 0.858, 6.004], [1.548, 0.157, 5.332], [4.211, 0.313, 5.288], [1.216, 0.931, 9.822], [10.41, 7.412, 9.887], [0.161, 5.076, 13.301], [5.321, 7.015, 14.393], [9.056, 9.681, 12.996], [3.202, 5.383, 14.823], [4.683, 4.481, 6.841], [9.103, 9.896, 11.372], [3.849, 10.35, 11.729], [1.678, 0.047, 16.246], [9.465, 2.374, 9.717], [3.076, 2.492, 6.079], [7.242, 2.926, 12.81], [1.515, 7.411, 10.299], [6.43, 4.784, 8.724], [9.745, 6.351, 10.981], [9.149, 4.119, 7.737], [10.106, 6.396, 12.617], [2.651, 0.53, 7.614], [2.601, 9.324, 11.733], [9.586, 7.378, 6.723], [9.504, 0.503, 5.298], [8.792, 3.213, 5.298], [6.974, 1.133, 5.108], [3.634, 1.251, 10.919], [6.045, 9.573, 6.453], [4.41, 1.837, 13.831], [5.433, 1.809, 6.995], [8.686, 4.574, 6.243], [9.985, 0.759, 11.584], [9.427, 0.678, 13.633], [3.664, 6.788, 14.116], [1.196, 0.878, 8.248], [7.436, 3.551, 11.305], [10.424, 8.464, 5.826], [8.367, 2.575, 20.243], [1.496, 3.3, 15.552], [1.336, 2.718, 20.228], [2.683, 8.927, 16.526], [10.159, 1.318, 22.077], [6.595, 9.093, 19.76], [4.996, 7.704, 20.243], [4.216, 7.091, 17.315], [6.495, 3.681, 19.719], [9.981, 1.552, 19.493], [10.251, 8.727, 19.606], [3.075, 10.294, 19.882], [6.659, 5.097, 23.466], [5.034, 10.312, 20.019], [4.91, 9.049, 23.83], [2.151, 5.206, 19.468], [4.91, 7.681, 22.36], [3.376, 1.381, 18.594], [3.155, 3.846, 21.88], [6.659, 6.565, 22.071], [10.162, 3.846, 21.883], [10.158, 5.095, 23.468], [3.157, 1.317, 22.074], [8.335, 10.316, 17.053], [4.906, 3.8, 23.83], [1.412, 9.046, 23.832], [4.337, 1.947, 15.484], [10.158, 6.565, 22.075], [4.498, 9.67, 16.3], [1.411, 3.799, 23.842], [1.408, 0.988, 23.892], [8.409, 0.992, 23.891], [9.368, 3.179, 15.815], [8.405, 6.244, 23.889], [6.666, 3.844, 21.882], [4.91, 0.99, 23.884], [7.842, 5.22, 19.571], [4.909, 2.431, 22.359], [6.666, 9.094, 21.877], [0.439, 1.559, 15.893], [1.408, 7.68, 22.357], [1.408, 6.242, 23.89], [8.41, 7.682, 22.358], [3.279, 3.387, 19.389], [4.747, 4.967, 19.425], [9.686, 8.733, 17.596], [10.32, 3.744, 18.451], [9.371, 0.26, 15.25], [10.159, 10.342, 23.463], [3.635, 6.725, 19.193], [2.886, 8.832, 18.574], [10.053, 6.492, 19.027], [3.161, 6.566, 22.075], [6.661, 10.346, 23.462], [10.161, 9.095, 21.876], [0.865, 0.007, 19.772], [0.281, 4.808, 19.966], [8.387, 7.9, 20.213], [1.408, 2.433, 22.366], [8.411, 2.435, 22.364], [3.158, 10.342, 23.462], [8.414, 3.8, 23.841], [3.396, 3.098, 13.622], [3.354, 3.804, 17.32], [3.158, 5.095, 23.466], [6.662, 1.317, 22.072], [8.446, 5.885, 16.973], [4.911, 6.242, 23.892], [8.412, 9.049, 23.833], [5.809, 8.166, 16.557], [3.158, 9.094, 21.875], [1.394, 7.741, 20.306], [5.374, 4.28, 15.715], [9.831, 1.206, 17.578], [0.392, 1.444, 13.837], [5.823, 2.178, 13.112], [0.074, 4.703, 16.461], [8.336, 1.83, 13.26], [8.3, 6.482, 18.592], [7.328, 3.218, 15.982], [8.584, 10.38, 19.368], [0.709, 7.626, 12.738], [6.348, 2.93, 17.926], [6.814, 7.477, 18.286], [7.026, 1.163, 16.186], [6.833, 6.1, 13.198], [5.173, 1.092, 17.293], [3.772, 3.88, 15.655], [1.328, 3.414, 13.349], [9.378, 7.54, 15.671], [2.882, 7.988, 14.823], [6.434, 9.821, 17.83], [7.633, 8.608, 15.797], [4.91, 2.58, 20.307]]}, "structure_after_r2SCAN": {"cell_angstrom": [10.5, 10.5, 29.0], "elements": "O Si Si Si O O O Si O O O O O O O Si O O Si Si O O Si O O Si O O Si O Si O Si O Si O O O Si O O O O O Si Si O O O Si O O O O Si O O Si O O O O O Si O Si O Si Si Si O O O O O Hf O Hf O O Hf Hf Hf Hf Hf O O O Hf O O O O Hf O Hf O O O O O O O O O O O O O Hf O Hf Hf O Hf Hf O O O O Hf Hf O O O Hf O O Hf O Hf Hf Hf O O O Hf O O O O Hf O O O O O O In O V In O O O O O In In V In In O O O O", "tags": "1110101001101010110001001000111010000111111011110110101010000101001110101111211111112121212222212212122212221221222111112111222111222211221221211111111111111111111111", "positions_angstrom": [[9.782, 8.823, 10.338], [6.33, 10.131, 10.004], [2.128, 7.886, 11.642], [6.634, 8.382, 7.365], [7.365, 4.254, 13.692], [3.826, 2.789, 8.68], [7.664, 10.249, 10.901], [9.465, 2.589, 8.133], [0.504, 2.255, 7.669], [8.827, 6.961, 13.287], [0.661, 7.22, 15.667], [0.215, 10.23, 7.627], [5.133, 9.628, 11.008], [9.564, 5.928, 5.946], [5.864, 1.136, 9.56], [0.152, 10.073, 5.991], [0.89, 3.163, 11.229], [5.072, 3.556, 10.637], [8.408, 1.641, 5.696], [4.251, 2.934, 7.141], [5.741, 6.997, 7.367], [4.039, 0.473, 13.209], [5.97, 5.375, 7.288], [7.142, 5.053, 6.224], [6.284, 5.946, 11.144], [5.689, 0.572, 5.958], [8.088, 7.968, 6.822], [10.138, 7.206, 8.256], [0.194, 1.911, 10.614], [3.336, 6.936, 12.209], [6.339, 4.543, 10.366], [8.391, 1.663, 7.331], [4.632, 2.174, 9.934], [6.766, 9.087, 8.808], [2.854, 0.858, 6.004], [1.548, 0.157, 5.332], [4.211, 0.313, 5.288], [1.218, 0.929, 9.82], [10.474, 7.423, 9.828], [0.241, 5.19, 13.318], [5.382, 7.191, 14.14], [9.198, 9.706, 12.995], [3.208, 5.593, 14.51], [4.683, 4.481, 6.841], [9.136, 9.854, 11.362], [3.863, 10.421, 11.684], [1.571, 0.25, 15.99], [9.409, 2.287, 9.695], [3.076, 2.492, 6.079], [7.305, 2.986, 12.655], [1.585, 7.516, 10.129], [6.43, 4.784, 8.724], [9.892, 6.288, 10.876], [9.149, 4.119, 7.737], [10.192, 6.451, 12.496], [2.651, 0.53, 7.614], [2.594, 9.433, 11.635], [9.586, 7.378, 6.723], [9.504, 0.503, 5.298], [8.792, 3.213, 5.298], [6.974, 1.133, 5.108], [3.639, 1.299, 10.854], [6.045, 9.573, 6.453], [4.471, 1.977, 13.668], [5.433, 1.809, 6.995], [8.686, 4.574, 6.243], [10.031, 0.744, 11.567], [9.575, 0.83, 13.422], [3.744, 6.961, 13.814], [1.196, 0.878, 8.248], [7.478, 3.612, 11.154], [10.424, 8.464, 5.826], [8.344, 2.962, 19.839], [1.603, 3.549, 15.253], [1.167, 3.077, 19.8], [2.564, 9.101, 16.109], [10.048, 1.689, 21.651], [6.472, 9.322, 19.336], [4.866, 8.061, 19.823], [4.09, 7.376, 16.908], [6.362, 4.166, 19.315], [9.83, 1.724, 19.24], [10.144, 8.988, 19.232], [2.938, 10.559, 19.456], [6.548, 5.468, 23.039], [4.938, 10.664, 19.419], [4.799, 9.42, 23.404], [2.05, 5.554, 19.082], [4.799, 8.052, 21.933], [3.164, 1.738, 18.271], [3.044, 4.218, 21.453], [6.548, 6.936, 21.645], [10.051, 4.217, 21.456], [10.047, 5.467, 23.042], [3.046, 1.688, 21.648], [8.259, 10.649, 16.713], [4.795, 4.171, 23.404], [1.3, 9.417, 23.405], [4.321, 2.197, 15.299], [10.047, 6.936, 21.649], [4.392, 9.944, 16.029], [1.3, 4.17, 23.416], [1.297, 1.36, 23.466], [8.298, 1.363, 23.465], [9.434, 3.475, 15.429], [8.294, 6.615, 23.463], [6.555, 4.216, 21.456], [4.799, 1.361, 23.458], [7.924, 5.473, 18.928], [4.798, 2.802, 21.932], [6.555, 9.465, 21.45], [0.459, 1.902, 15.724], [1.297, 8.052, 21.93], [1.297, 6.613, 23.463], [8.298, 8.054, 21.931], [3.142, 3.712, 19.044], [4.682, 5.363, 19.056], [9.448, 8.977, 17.269], [10.49, 4.274, 17.732], [9.447, 0.49, 15.048], [10.048, 10.714, 23.036], [3.475, 7.056, 18.784], [2.762, 9.1, 18.151], [10.018, 6.879, 18.596], [3.05, 6.937, 21.649], [6.55, 10.717, 23.035], [10.05, 9.466, 21.449], [0.799, 0.272, 19.394], [0.132, 5.08, 19.403], [8.265, 8.185, 19.81], [1.297, 2.804, 21.94], [8.3, 2.806, 21.938], [3.047, 10.713, 23.035], [8.303, 4.171, 23.414], [3.541, 3.264, 13.309], [3.396, 4.137, 17.024], [3.047, 5.466, 23.04], [6.551, 1.688, 21.645], [8.499, 6.295, 16.403], [4.8, 6.614, 23.466], [8.301, 9.42, 23.406], [5.72, 8.45, 16.122], [3.047, 9.465, 21.448], [1.338, 8.089, 19.902], [5.42, 4.55, 15.408], [9.71, 1.569, 17.305], [0.51, 1.628, 13.662], [5.912, 2.206, 12.965], [0.169, 5.16, 15.749], [8.428, 1.92, 13.048], [8.309, 6.842, 18.006], [7.416, 3.466, 15.784], [8.503, 10.661, 19.09], [0.793, 7.673, 12.569], [6.302, 3.194, 17.628], [6.719, 7.688, 17.834], [6.97, 1.45, 15.871], [6.883, 6.183, 13.063], [5.102, 1.319, 17.13], [3.833, 4.118, 15.384], [1.49, 3.531, 13.11], [9.389, 8.109, 15.164], [3.032, 8.267, 14.378], [6.414, 10.054, 17.45], [7.526, 8.963, 15.365], [4.823, 2.954, 19.89]]}, "run_times": ["melt and quench of 2 cells with the learned potential PET-MAD, 64 runs (166 atoms): 2,128 to 5,548 s each on 4 vCPUs (AMD EPYC, Intel Xeon).", "r²SCAN relaxation, 127 runs (166 atoms): 118 to 1,987 s each on 16 vCPUs (AMD EPYC, Intel Xeon).", "HSE06 single point, 4 runs (166 atoms): 522 to 996 s each on 16 vCPUs (AMD EPYC, Intel Xeon)."]}